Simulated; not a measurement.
{"formula": "MgCdSn2P4", "space_group": "I-4", "property": "refractive index and optical absorption", "method": {"name": "r²SCAN+rVV10 by independent particles, moved to HSE06's gap, without excitons, local fields, phonons or spin–orbit coupling", "program": "dft", "known_error": "In our tests on 54 crystals with direct gaps over 1.2 eV, it missed the refractive index measured below the gap by 3% on average, while Abbe numbers were about a quarter too high, and absorption near the edge was often only half the measured."}, "notes": ["The onsets share the error of HSE06's gap. In our tests on 150 semiconductors to which it gave 1 to 4 eV, HSE06 missed the measured gap by 0.3 eV on average, and was up to about 1 eV too narrow in ionic ones.", "The remaining notes are on the crystal's structure and ground state.", "The gap in r²SCAN+rVV10 is typically 20 to 30% too narrow, by our tests."], "caution": "Some of these results are doubtful; see the notes after them.", "values": {"refractive_index_at_long_wavelengths": 2.99, "electronic_permittivity": 8.94, "refractive_index_at_589_nm": 3.49, "refractive_index_at_589_nm_by_polarisation": {"across c": 3.49, "along c": 3.5}, "birefringence_at_long_wavelengths": 0.017, "birefringence_at_589_nm": 0.019, "abbe_number": null, "onset_of_direct_absorption_at_1_per_μm_eV": 1.8, "onset_above_band_gap_eV": 0.08, "onset_of_direct_absorption_at_10_per_μm_eV": 2.62, "direct_absorption_at_589_nm_per_μm": 3.8, "efficiency_of_an_ideal_solar_cell_0.5_μm_thick_by_direct_absorption_percent": 25.7}, "structure": {"cell": {"a": 5.9, "c": 11.491}, "sites": [["Mg", "2a", 0, 0, 0], ["Cd", "2c", 0, 0.5, 0.25], ["Sn", "2b", 0, 0, 0.5], ["Sn", "2d", 0, 0.5, 0.75], ["P", "8g", 0.2447, 0.2529, 0.6236]], "relaxed_in": "r²SCAN+rVV10", "starting_structure": "a calculated one from the Open Quantum Materials Database"}, "ground_state": {"method": "r²SCAN+rVV10", "program": "dft", "energy_above_hull_meV_per_atom": 0, "magnetic_order": "none"}, "notes_on_the_results": {"notes": ["Every transition is moved up by 0.37 eV, which makes the least direct gap 1.72 eV, as in HSE06. That is also its band gap.", "The transition across r²SCAN+rVV10's least direct gap, at Γ, is allowed: its Kane energy 2|p|²/m is 3.6 eV, as a mean over polarisations (0.00 across c and 11 along c). Another strong transition lies only 0.07 eV higher, and isn't counted.", "The polarisations' onsets lie close together: their spread, from where one reaches 1 per μm to where all do, is 0.06 eV.", "Up to 9 eV, the mean ε₂, smoothed, has peaks of 10 at 3.0 eV and 15 at 5.2 eV.", "Light of 589 nm lies above the direct gap, so the index there is the real part of a complex one, which we haven't tested and which can change fast with the wavelength. The mean index rises by 0.3983 from 656 to 486 nm, for an Abbe number of 6.3, which doesn't count, since the crystal absorbs at or near those wavelengths.", "Sunlight (AM1.5G) offers 21.9 mA/cm² above the band gap of 1.72 eV, of which a film 500 nm thick on a mirror, with no reflection at its front, absorbs 19.7. With only the radiative loss of a perfect absorber with that gap, a film's efficiency would be 25.7%."]}, "run_times": {"this_property": ["HSE06 single point with band energies (8 atoms, 75 k-points, bands at 3 k-points): 36 s on 16 vCPUs (AMD EPYC).", "r²SCAN+rVV10 single point with independent-particle optics, 2 runs (8 atoms, 75 k-points): 17 s (1 k-point for the optics, 13 empty bands) and 65 s (37 empty bands) on 4 vCPUs (AMD EPYC).", "Together these used 15 vCPU-minutes."]}}